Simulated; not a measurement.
{"formula": "MgH4S2I2", "space_group": "Cmm2", "property": "lattice thermal conductivity", "of": {"temperature_K": 300}, "method": {"name": "the phonons' Boltzmann equation with three-phonon, four-phonon and isotope scattering, and wave-like tunnelling between branches, on forces from r²SCAN+rVV10", "program": "The DFT code, phono3py 4.13 and FourPhonon 1.3, with our own scripts for the force constants", "known_error": "In our tests near 300 K, some in PBEsol, crystals that were too anharmonic for this method or had imaginary modes came out at 0.3 to 4 times the measured value."}, "notes": ["The crystal is taken as perfectly ordered, and any mixing of its elements on one kind of site, as in a solid solution, would usually lower the conductivity, and greatly if their masses differ widely.", "Wavevectors q are in the reciprocal axes of the conventional cell.", "The values leave out spin–orbit coupling.", "The remaining notes are on the crystal's structure and ground state.", "The gap in r²SCAN+rVV10 is typically 20 to 30% too narrow, by our tests.", "With spin–orbit coupling a gap in r²SCAN+rVV10 is usually too narrow, so it needn't be nearer the real one than the gap without."], "caution": "Some of these results are doubtful; see the notes after them.", "values": {"conductivity_W_per_m_K": null}, "structure": {"cell": {"a": 9.049, "b": 10.057, "c": 4.113}, "sites": [["Mg", "2a", 0, 0, 0], ["H", "8f", 0.1732, 0.4024, 0.1466], ["S", "4d", 0.2891, 0, 0.9356], ["I", "4e", 0, 0.2041, 0.4909]], "relaxed_in": "r²SCAN+rVV10", "starting_structure": "a guess, made by putting other elements into another crystal's structure, and relaxing or resizing it with learned potentials"}, "ground_state": {"method": "r²SCAN+rVV10", "program": "dft", "energy_above_hull_meV_per_atom": 0, "magnetic_order": "none"}, "notes_on_the_results": {"notes": ["The conductivity isn't settled, since the calculation gives its phonons a mean width of 44.5% of their frequencies, counting none as over 100%, which is too wide for the method, whose limit is 8%. That width may be the method's error, since the crystal has stiff bonds, with phonons up to 2578 cm⁻¹, and where such bonds swing, as in a molecular ion, this method can overstate four-phonon scattering. Without four-phonon scattering, whose calculated rates are unsure once they are so high, the mean width would be 2.8%. The fitted force constants give no imaginary phonon.", "Much of the heat would pass by tunnelling between modes, which this method overestimates in a crystal of weakly bound layers, chains or molecules. The solution itself came to 1.87 W/(m K), as a mean over directions. That and the figures below may be far off, and count as no values. In our tests, crystals that were too anharmonic mostly came out at 0.4 to 0.9 times their measured conductivities, but CuI at 4 times. The force constants were fitted to the forces in 158 randomly displaced supercells, with Born charges found by perturbation theory with r²SCAN.", "By direction, the solution came to 0.66 W/(m K) along a, 2.67 along b and 2.29 along c. The lowest isn't settled, since much of it is tunnelling between modes, which this method overestimates across weakly bound layers or chains. The middle principal value, 2.29, may be too high, since 69% of it is tunnelling between modes, which this method overestimates across weakly bound chains or molecules.", "The heat capacity is 1.42 MJ/(m³ K). In displacements as large as classical thermal motion's, the cubic forces are 21% of the harmonic ones. The strongest bonds set that figure, which says little of a loosely held atom. Over all the modes, most of which carry little heat, the phonons' widths are on average 44.5% of their frequencies, and would be 2.8% without four-phonon scattering. Four-phonon collisions make 51% of the scattering of those that carry the heat.", "Half of the heat is carried by phonons below 29 cm⁻¹, and nine tenths below 74, in a spectrum that reaches 2578 and whose widest gap runs from 1182 to 2558. Half is carried by free paths of over 6.8 nm, in modes that hold 0.97% of the heat capacity. Half is carried by phonons that are faster than 1.6 km/s, and half by those that live longer than 3.8 ps. These medians follow whichever modes still carry the heat, so more scattering can raise them.", "By frequency, 31% of the heat is carried below 20 cm⁻¹, and from there, in steps of 10 cm⁻¹, the shares are 21, 12, 8, 11, 6, 4, 2 and 1%, with 5% above 100. By branch, counted from the lowest at each wavevector, the first 6 carry 23, 19, 30, 18, 3 and 1%, and the other 21 together 6%.", "These are the 8 modes with the largest shares of the heat on this mesh of 1,050 wavevectors, each with its number of equivalent wavevectors, its frequency, speed and lifetime, and their joint share: branch 3 at q = (1/7, 0, 1/15), ×4, 21 cm⁻¹, 3.1 km/s, 15 ps, 4.3%; branch 3 at q = (0, 0, 1/15), ×2, 19 cm⁻¹, 3.5 km/s, 20 ps, 4.0%; branch 3 at q = (1/7, 0, 0), ×2, 14 cm⁻¹, 2.5 km/s, 33 ps, 3.6%; branch 3 at q = (0, 1/5, 0), ×2, 18 cm⁻¹, 2.5 km/s, 18 ps, 2.7%; branch 2 at q = (1/7, 0, 1/15), ×4, 14 cm⁻¹, 1.9 km/s, 23 ps, 2.5%; branch 3 at q = (0, 1/5, 1/15), ×4, 26 cm⁻¹, 3.0 km/s, 6.1 ps, 1.9%; branch 1 at q = (1/7, 1/5, 1/15), ×8, 14 cm⁻¹, 1.4 km/s, 16 ps, 1.9%; branch 2 at q = (1/7, 1/5, 1/15), ×8, 19 cm⁻¹, 1.8 km/s, 7.9 ps, 1.6%. The modes nearest Γ also stand for the longer waves that the mesh misses, so their shares, and those of the lowest frequencies, depend on the mesh. The four-phonon rates are sampled at random, so the lifetime and share of a mode that is scattered mostly that way can be far off.", "It would be 43% higher without four-phonon scattering, the same with one isotope of each element, and the same by relaxation times, which treat every collision as resisting the flow. Tunnelling between modes gives 78% of it, or 1.5 W/(m K), which is left out of the shares of the heat above. Our own correction for the longest sound waves, which phono3py's mesh samples poorly, gives 3% of the conductivity. In grains of 100 nm, whose walls scatter every phonon, it is 1.81 W/(m K), or 97% as much. That includes 1.5 W/(m K) of tunnelling, which was calculated again with the walls' scattering added to the modes' widths. Of the heat in those grains, tunnelling aside, half is carried below 33 cm⁻¹ and nine tenths below 77, and the lowest three branches carry 68%. Tunnelling isn't calculated again for the mean values without four-phonon scattering and with one isotope of each element, but is held at 1.5 W/(m K).", "By the fitted force constants, the lowest optical mode at Γ is 36 cm⁻¹, moving the atoms mostly along a, with 84% of its kinetic energy on I and 16% on S; and the lowest mode of the waves that double the cell, at q = (1/2, 1/2, 0), is 26 cm⁻¹, with 80% of its kinetic energy on I and 13% on S. Under 40 cm⁻¹ the fit can be off by tens of cm⁻¹, and can hide a weak instability. A mode can be low because its atoms are heavy, so these shares needn't show which atom is held most loosely.", "At 300 K its phonons are strongly damped. Heat then also shifts their frequencies, which is left out, and can change the value by a third or more. The widths and the four-phonon share may be too high, and the conductivity too low, since the crystal has stiff bonds, with phonons up to 2578 cm⁻¹, and where such bonds swing, as in a molecular ion, this method can overstate four-phonon scattering. Hydrogen's zero-point motion is large, and its effect on the force constants is left out. In our test, r²SCAN gave LiH 1.5 times its measured conductivity, and NaH 3 times a pressed pellet's.", "A separate calculation of its harmonic spectrum, by frozen waves, found no imaginary mode at its own wavevectors.", "The remaining notes are on the crystal's structure and ground state.", "The crystal's relaxation began in space group P1 with 9 atoms in the primitive cell, and ended within 0.03 Å of the higher symmetry of space group Cmm2."]}, "run_times": {"this_property": ["Drawing of randomly displaced supercells: 1 s on 4 vCPUs (Intel Xeon).", "r²SCAN+rVV10 single point, 98 runs: from 8 s (27 atoms, 4 k-points) to 29 s (45 atoms, 4 k-points) on 4 vCPUs (Intel Xeon), summing to 26 min.", "r²SCAN+rVV10 single point, 64 runs: from 5 s (36 atoms, 2×2×2 k-mesh) to 15 s (45 atoms, 6 k-points) on 16 vCPUs, summing to 9.4 min.", "r²SCAN DFPT permittivity and Born charges with their ground state (9 atoms, 54 k-points, further k-points of its own for the field's response): 34 s on 16 vCPUs (Intel Xeon).", "phono3py and FourPhonon, phonon Boltzmann transport with three-phonon scattering and randomly sampled four-phonon processes, after a fit of force constants to given forces (9 atoms, 1,050 three-phonon q-points): 3.3 min on 16 vCPUs (Intel Xeon).", "Together these used 5.3 vCPU-hours."]}}